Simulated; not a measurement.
{"formula": "Pt6AuZn5", "space_group": "Immm", "property": "Bader charges", "method": {"name": "r²SCAN, with Bader's analysis of the density", "program": "our DFT code", "known_error": "In our tests on over 100 crystals, our DFT code's and VASP's mean charges of an element differed by 0.01 e in the median, and by about 0.3 e at most, in perchlorates, where our DFT code's match a calculation with all the electrons."}, "notes": ["Sites are numbered by element in the order of the structure's list, and are given only where an element's atoms differ by 0.05 e or more.", "A Bader charge is not an oxidation state: in a salt it's usually smaller, and in an alloy it also counts how the atoms share the space.", "Our own script averages the atoms' charges, and gives any maximum of the density on a bond between two like atoms of a non-metal or metalloid to those atoms.", "Electrons between the atoms, as in an electride, count as an atom's unless the density has a maximum there.", "The values leave out spin–orbit coupling."], "values": {"mean_charges_e": {"Pt": -0.55, "Au": -0.18, "Zn": 0.7}, "charges_of_unlike_sites_e": {"Zn1": 0.67, "Zn2": 0.72, "Zn3": 0.68}, "mean_basin_volumes_Å3": {"Pt": 17.9, "Au": 16.7, "Zn": 10.1}}, "structure": {"cell": {"a": 4.05, "b": 7.166, "c": 12.029}, "sites": [["Pt", "4g", 0, 0.2716, 0], ["Pt", "8l", 0, 0.2359, 0.3301], ["Au", "2b", 0, 0.5, 0.5], ["Zn", "2c", 0.5, 0.5, 0], ["Zn", "4i", 0, 0, 0.1588], ["Zn", "4j", 0.5, 0, 0.3265]], "relaxed_in": "r²SCAN", "starting_structure": "a calculated one from the Alexandria database"}, "ground_state": {"method": "r²SCAN", "program": "our DFT code", "energy_above_hull_meV_per_atom": 11, "magnetic_order": "none"}, "run_times": {"this_property": ["Our DFT code, r²SCAN single point with Bader charges (12 atoms, 480 k-points): 51 s on 4 vCPUs (AMD EPYC)."]}}